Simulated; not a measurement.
{"material": "Hf0.5Zr0.5O2 with Na on 6.25% of the cation sites and compensating vacancies on 4.69% of the O sites, stress-free", "series": ["Hf0.5Zr0.5O2 with 2 X on cation sites and 3 anion vacancies, in a cell of 32 formula units, stress-free: the element X changes", "Fluorite oxides with 2 Na on cation sites and 3 anion vacancies, in a cell of 32 formula units, stress-free: the host changes"], "method": "Plane-wave PAW DFT in our DFT code, with static nuclei, in a neutral periodic cell of 32 formula units, Hf15Zr15Na2O61. Structures were searched with the learned potential PET-MAD, which also proposed the steps, and relaxed on r²SCAN+rVV10's forces at the k-point (¼, ¼, ¼). Values in r²SCAN, PBEsol and LDA are each relaxed again in that functional, on its own lattice, and HSE06's are single points on the r²SCAN+rVV10 structures. Energies, gaps and charges are taken on four k-points that include Γ, after a search for lower electronic states, which also tries spin in the main method, and in the others if the gap is narrow. A gap is between the last filled and the first empty level there, a defect's included. The smooth cutoff is centred at 570 eV, or 510 eV in HSE06. The cell's edges are free and its angles held, but for the monoclinic phase's own. The polar phase's long axis is a, its polar and spacer layers alternate along b, and its polar axis is c. Space groups are those of the pure oxides. Each phase was tested for a plateau by relaxing its atoms further, towards 0.001 eV/Å, and then its cell if they moved, and any fall of over 0.5 meV per formula unit was kept. The cations are in one fixed quasi-random arrangement. Coordinations are Hoppe's effective ones, with their weighted bond lengths. PET-MAD tried each compensating vacancy or guest anion on each site in turn, separately in each stress-free phase. With several such vacancies that reaches only a few of their arrangements, so a phase's lowest one may lie several to tens of meV per formula unit under the one that is given. The search for the tetragonal phase leans against forms in which Hf and Zr lose their eighth bond, and of two searches for a sevenfold phase, one that keeps it whole is preferred to one that half collapses. Two cells' levels are lined up by the mean electrostatic potential at their O atoms. There is no vibrational, surface or interface energy.", "known_errors": ["The checks against measurements give mean differences, for r²SCAN+rVV10 unless another method is named. Our marks were set beforehand. A value's is in brackets, and changes between compositions or stresses have to be within 50% of their size, with 80% going the right way.", "The polar phase's lattice constants, against measured ones of HfO2 with Ce, Y or Zr and of ZrO2: 0.6% off on 16 values (mark 1%). This met our marks.", "The HSE06 gap, against a film of Hf0.5Zr0.5O2: 6% too high on 1 value (mark 10%). This met our marks.", "The tetragonal phase's energy over the monoclinic's at 0 K, against the heats of that change in hot HfO2 and ZrO2: 28% too high on 2 values (mark 30%); the change is 98% off. This missed our marks.", "Whether the dopants with which one lab found a high remanent polarisation (Y, La, Sr, Ba, Nd, Sm and Er) favour polar over monoclinic HfO2, at 6.25%, more than those with a low one (Al, Ga, In, Mg, Co and Ni): 42 of 42 pairs go the right way. This met our marks. The order within either group wasn't tested.", "Which way HfO2's phases move with more Y, Sr, Ba, Mg or Ce, against experiment: 5 of 6 go the right way. This met our marks. The wrong one is Mg's.", "Other dopants weren't checked, nor the effects of vacancies or strain.", "VASP's r²SCAN+rVV10 differs by 6% on 23 energies (of 36 meV per formula unit on average).", "In undoped crystals, on 33 energies (of 47 meV per formula unit on average), the differences from the RPA are 6% for r²SCAN+rVV10, 33% for r²SCAN, 13% for PBEsol, 35% for LDA and 50% for HSE06.", "A doped cell's stress-free phases are searched twice, the second time harder. So a lower form may remain.", "Another quasi-random arrangement of the dopants changed 84 energies between phases by 24% on average, and 28 meV per formula unit at most."], "doubts": ["Some of these results are doubtful; see the notes after them."], "energy_over_the_polar_phase_meV_per_formula_unit": {"monoclinic (P2₁/c)": {"r²SCAN+rVV10": -39.7, "r²SCAN": -55.6, "PBEsol": -53.8, "HSE06": -67.2, "methods_agree_on_the_sign": "yes among these, but the polar phase isn't kept in LDA"}, "antipolar orthorhombic (Pbca)": {"r²SCAN+rVV10": -26.9, "r²SCAN": -24.5, "PBEsol": -22.8, "HSE06": -20.6, "methods_agree_on_the_sign": "yes among these, but the polar phase isn't kept in LDA"}, "tetragonal (P4₂/nmc)": {"r²SCAN+rVV10": -52.5, "r²SCAN": -50.7, "PBEsol": -49.8, "HSE06": -48.9, "methods_agree_on_the_sign": "yes among these, but the polar phase isn't kept in LDA"}}, "lowest_of_these": {"r²SCAN+rVV10": "tetragonal", "r²SCAN": "monoclinic", "PBEsol": "monoclinic", "HSE06": "monoclinic"}, "r²SCAN+rVV10_over_the_polar_phase_in_two_other_quasi_random_arrangements_searched_once_meV_per_formula_unit": [{"monoclinic": -26.1, "antipolar": -33.4, "tetragonal": -55.5}, {"monoclinic": -48.3, "antipolar": -25.3, "tetragonal": -85.9}], "changes": {"from": "Hf0.5Zr0.5O2, stress-free", "the monoclinic (P2₁/c) phase's energy over the polar phase's, in meV per formula unit": {"r²SCAN+rVV10": -0.8, "r²SCAN": 0.1, "PBEsol": 2.6, "HSE06": -1.6, "methods_agree_on_the_sign": "too close to tell among these, but the polar phase isn't kept in LDA"}, "the antipolar orthorhombic (Pbca) phase's energy over the polar phase's, in meV per formula unit": {"r²SCAN+rVV10": -10.1, "r²SCAN": -11.5, "PBEsol": -8.8, "HSE06": -10.1, "methods_agree_on_the_sign": "yes among these, but the polar phase isn't kept in LDA"}, "the tetragonal (P4₂/nmc) phase's energy over the polar phase's, in meV per formula unit": {"r²SCAN+rVV10": -106.4, "r²SCAN": -107.1, "PBEsol": -100.3, "HSE06": -103.1, "methods_agree_on_the_sign": "yes among these, but the polar phase isn't kept in LDA"}, "the polar phase's gap, in eV": {"r²SCAN+rVV10": -0.43, "r²SCAN": -0.39, "PBEsol": -0.35, "HSE06": -0.43, "methods_agree_on_the_sign": "yes among these, but the polar phase isn't kept in LDA"}, "the polar phase's last filled and first empty levels, in eV": {"HSE06": [0.22, -0.21]}}, "phases": {"polar orthorhombic (Pca2₁)": {"search": "PET-MAD relaxed 411 starts, of which 211 kept this phase, and r²SCAN+rVV10 refined 5.", "r²SCAN+rVV10": {"a_b_c_A": [5.22, 5.052, 5.102], "volume_per_cation_site_A3": 33.64, "by_element": {"Na": {"coordination": 5.2, "bond_A": 2.295, "bader_charge_e": 0.88}, "Hf": {"coordination": 6.4, "bond_A": 2.119, "bader_charge_e": 2.72}, "Zr": {"coordination": 6.5, "bond_A": 2.137, "bader_charge_e": 2.68}, "O": {"coordination": 3.3, "bond_A": 2.132, "bader_charge_e": -1.36}}, "mean_anion_shifts_from_fluorite_A": {"tetragonal_along_a": 0.307, "polar_along_c": 0.225, "antipolar_along_c": 0.22}, "rms_shift_from_the_pure_phase_A": 0.2}, "r²SCAN": {"a_b_c_A": [5.24, 5.063, 5.115]}, "PBEsol": {"a_b_c_A": [5.215, 5.046, 5.097]}, "gap_eV": {"r²SCAN+rVV10": 4.15, "r²SCAN": 4.19, "PBEsol": 3.68, "HSE06": 5.29}, "lowest_sites_found": [{"what": "anion vacancy", "bonded_sites": ["Hf", "Hf", "Na"], "nearest_dopant_A": 2.2, "nearest_vacancy_A": 3.0}, {"what": "anion vacancy", "bonded_sites": ["Hf", "Na", "Zr"], "nearest_dopant_A": 2.0, "nearest_vacancy_A": 3.0}, {"what": "anion vacancy", "bonded_sites": ["Hf", "Na", "Zr"], "nearest_dopant_A": 2.0, "nearest_vacancy_A": 6.9}]}, "monoclinic (P2₁/c)": {"search": "PET-MAD relaxed 211 starts, of which 211 kept this phase, and r²SCAN+rVV10 refined 7.", "r²SCAN+rVV10": {"a_b_c_A": [5.306, 5.129, 5.19], "angles_deg": [90.0, 90.0, 99.2], "volume_per_cation_site_A3": 34.86, "by_element": {"Na": {"coordination": 5.2, "bond_A": 2.263, "bader_charge_e": 0.87}, "Hf": {"coordination": 6.5, "bond_A": 2.118, "bader_charge_e": 2.71}, "Zr": {"coordination": 6.4, "bond_A": 2.129, "bader_charge_e": 2.67}, "O": {"coordination": 3.4, "bond_A": 2.129, "bader_charge_e": -1.35}}}, "r²SCAN": {"a_b_c_A": [5.325, 5.145, 5.198], "angles_deg": [90.0, 90.0, 99.3]}, "PBEsol": {"a_b_c_A": [5.302, 5.125, 5.187], "angles_deg": [90.0, 90.0, 99.4]}, "LDA": {"a_b_c_A": [5.253, 5.083, 5.149], "angles_deg": [90.0, 90.0, 99.5]}, "gap_eV": {"r²SCAN+rVV10": 4.06, "r²SCAN": 4.12, "PBEsol": 3.65, "LDA": 3.6, "HSE06": 5.19}, "last_filled_and_first_empty_levels'_shifts_from_the_polar_phase_eV": {"HSE06": [-0.13, -0.22]}, "lowest_sites_found": [{"what": "anion vacancy", "bonded_sites": ["Hf", "Na", "Zr"], "nearest_dopant_A": 2.1, "nearest_vacancy_A": 4.7}, {"what": "anion vacancy", "bonded_sites": ["Hf", "Na", "Zr"], "nearest_dopant_A": 2.0, "nearest_vacancy_A": 2.8}, {"what": "anion vacancy", "bonded_sites": ["Hf", "Na", "Zr"], "nearest_dopant_A": 2.1, "nearest_vacancy_A": 2.8}]}, "antipolar orthorhombic (Pbca)": {"search": "PET-MAD relaxed 275 starts, of which 236 kept this phase, and r²SCAN+rVV10 refined 13.", "r²SCAN+rVV10": {"a_b_c_A": [5.23, 5.01, 5.114], "volume_per_cation_site_A3": 33.5, "by_element": {"Na": {"coordination": 5.3, "bond_A": 2.332, "bader_charge_e": 0.88}, "Hf": {"coordination": 6.6, "bond_A": 2.122, "bader_charge_e": 2.72}, "Zr": {"coordination": 6.4, "bond_A": 2.134, "bader_charge_e": 2.67}, "O": {"coordination": 3.4, "bond_A": 2.131, "bader_charge_e": -1.35}}}, "r²SCAN": {"a_b_c_A": [5.241, 5.025, 5.128]}, "PBEsol": {"a_b_c_A": [5.226, 5.004, 5.109]}, "LDA": {"a_b_c_A": [5.184, 4.964, 5.065]}, "gap_eV": {"r²SCAN+rVV10": 4.22, "r²SCAN": 4.25, "PBEsol": 3.75, "LDA": 3.74, "HSE06": 5.35}, "last_filled_and_first_empty_levels'_shifts_from_the_polar_phase_eV": {"HSE06": [-0.25, -0.18]}, "lowest_sites_found": [{"what": "anion vacancy", "bonded_sites": ["Na", "Zr", "Zr"], "nearest_dopant_A": 2.1, "nearest_vacancy_A": 2.7}, {"what": "anion vacancy", "bonded_sites": ["Hf", "Na", "Zr"], "nearest_dopant_A": 2.0, "nearest_vacancy_A": 2.7}, {"what": "anion vacancy", "bonded_sites": ["Hf", "Hf", "Na"], "nearest_dopant_A": 2.0, "nearest_vacancy_A": 4.7}]}, "tetragonal (P4₂/nmc)": {"search": "PET-MAD relaxed 259 starts, of which 231 kept this phase, and r²SCAN+rVV10 refined 16.", "r²SCAN+rVV10": {"a_b_c_A": [5.093, 5.096, 5.121], "volume_per_cation_site_A3": 33.23, "by_element": {"Na": {"coordination": 5.9, "bond_A": 2.372, "bader_charge_e": 0.89}, "Hf": {"coordination": 6.5, "bond_A": 2.125, "bader_charge_e": 2.73}, "Zr": {"coordination": 6.8, "bond_A": 2.154, "bader_charge_e": 2.69}, "O": {"coordination": 3.4, "bond_A": 2.145, "bader_charge_e": -1.36}}, "rms_shift_from_the_pure_phase_A": 0.31, "share_of_Hf_and_Zr_with_eight_bonds_of_those_that_vacancies_allow": 0.53}, "r²SCAN": {"a_b_c_A": [5.11, 5.116, 5.139]}, "PBEsol": {"a_b_c_A": [5.088, 5.094, 5.108]}, "LDA": {"a_b_c_A": [5.043, 5.052, 5.06]}, "gap_eV": {"r²SCAN+rVV10": 4.4, "r²SCAN": 4.43, "PBEsol": 3.86, "LDA": 3.86, "HSE06": 5.55}, "last_filled_and_first_empty_levels'_shifts_from_the_polar_phase_eV": {"HSE06": [-0.17, 0.1]}, "lowest_sites_found": [{"what": "anion vacancy", "bonded_sites": ["Na", "Zr", "Zr", "Zr"], "nearest_dopant_A": 2.1, "nearest_vacancy_A": 3.3}, {"what": "anion vacancy", "bonded_sites": ["Hf", "Hf", "Hf", "Na"], "nearest_dopant_A": 2.1, "nearest_vacancy_A": 3.3}, {"what": "anion vacancy", "bonded_sites": ["Hf", "Hf", "Hf", "Na"], "nearest_dopant_A": 2.1, "nearest_vacancy_A": 3.3}]}, "non-polar orthorhombic (Pbcn)": {"search": "PET-MAD relaxed 515 starts, of which 44 kept this phase, and r²SCAN+rVV10 refined 3.", "not_found": "In r²SCAN+rVV10 it relaxed to a structure nearer to the polar phase. It ended 0.22 Å rms from the pure polar phase, with 0 atoms over 0.7 Å from its sites, and 20% of the way to the tetragonal phase. That end lies at +0.9 meV per formula unit from the polar phase."}}, "r²SCAN+rVV10_structure_of_the_polar_phase": {"cell_A": [[10.441, 0.0, 0.0], [0.0, 10.103, 0.0], [0.0, 0.0, 10.205]], "fractional_positions": {"Na": "0.0112 0.9997 0.0116; 0.2394 0.5136 0.2463", "Hf": "0.0221 0.0097 0.4867; 0.9868 0.2412 0.7447; 0.9986 0.5188 0.5043; 0.9863 0.7416 0.2576; 0.2771 0.2233 0.5106; 0.2669 0.7407 0.4964; 0.5007 0.2409 0.2624; 0.4876 0.2443 0.7531; 0.5061 0.5092 0.9969; 0.5106 0.5125 0.4942; 0.4784 0.7389 0.2485; 0.7371 0.0140 0.7500; 0.7670 0.2421 0.9962; 0.7739 0.2420 0.4959; 0.7473 0.7415 0.0131", "Zr": "0.9889 0.2428 0.2378; 0.0134 0.5126 0.0076; 0.0011 0.7469 0.7473; 0.2357 0.0138 0.2521; 0.2260 0.9990 0.7510; 0.2496 0.2324 0.9838; 0.2341 0.5042 0.7460; 0.2602 0.7403 0.9963; 0.5108 0.0109 0.0053; 0.5232 0.0034 0.4981; 0.4835 0.7415 0.7476; 0.7455 0.0127 0.2393; 0.7319 0.5076 0.2521; 0.7365 0.5068 0.7571; 0.7627 0.7511 0.5102", "O": "0.1427 0.1465 0.1285; 0.1291 0.1683 0.3781; 0.1365 0.1366 0.6227; 0.1177 0.1478 0.8644; 0.0786 0.3997 0.1589; 0.0836 0.3962 0.6415; 0.1767 0.4027 0.9150; 0.1141 0.6741 0.1157; 0.1103 0.6328 0.3844; 0.1340 0.6455 0.6259; 0.1129 0.6269 0.8696; 0.0653 0.9216 0.2335; 0.1968 0.9204 0.4408; 0.0650 0.9102 0.6621; 0.1503 0.8764 0.8952; 0.3876 0.1434 0.1290; 0.3798 0.1061 0.3777; 0.3908 0.1051 0.6265; 0.3613 0.0991 0.8772; 0.4000 0.3551 0.4101; 0.3246 0.3382 0.6726; 0.4231 0.3432 0.9254; 0.3844 0.6176 0.1152; 0.3707 0.6165 0.3775; 0.3825 0.6034 0.6225; 0.3630 0.6068 0.8700; 0.3231 0.8605 0.1602; 0.4342 0.8460 0.4211; 0.3212 0.8389 0.6719; 0.4300 0.8477 0.9193; 0.6355 0.1473 0.1256; 0.6265 0.1421 0.3753; 0.6398 0.1489 0.6255; 0.6105 0.1424 0.8781; 0.5480 0.4098 0.1748; 0.6648 0.3960 0.4180; 0.5703 0.4084 0.6780; 0.6755 0.4106 0.9277; 0.6274 0.6398 0.1301; 0.6124 0.6454 0.3772; 0.6350 0.6386 0.6279; 0.6111 0.6452 0.8797; 0.5756 0.9050 0.1729; 0.6899 0.9109 0.4224; 0.5763 0.9043 0.6712; 0.6927 0.9138 0.9296; 0.8778 0.1187 0.1213; 0.8746 0.1087 0.3708; 0.8900 0.1107 0.6164; 0.8589 0.1252 0.8608; 0.8167 0.3497 0.1669; 0.9326 0.3542 0.4115; 0.8251 0.3541 0.6584; 0.9196 0.3669 0.9015; 0.8748 0.6043 0.1332; 0.8548 0.6116 0.3828; 0.8869 0.6106 0.6367; 0.8683 0.6535 0.8864; 0.8319 0.8471 0.1634; 0.9342 0.8367 0.4410; 0.8247 0.8471 0.6909"}}, "notes_on_the_results": {"doubts": ["In LDA, the polar phase relaxed to a structure nearer to the tetragonal phase. It ended 0.38 Å rms from the pure tetragonal phase, with 5 atoms over 0.7 Å from its sites, and 30% of the way to the antipolar phase.", "The cell that is listed as tetragonal is so only on average. It has distorted with the cell's own period, and only 53% of the Hf and Zr that could have eight bonds keep them. An undistorted tetragonal phase would lie higher."]}, "run_times": ["one phase's search with PET-MAD, and its r²SCAN+rVV10 relaxations in our DFT code, 12 runs (93 atoms): 1,246 to 13,395 s each on 4 vCPUs (AMD EPYC).", "tighter r²SCAN+rVV10 relaxations of the phases in our DFT code, 12 runs (93 atoms): 57 to 96 s each on 8 vCPUs (AMD EPYC 9755).", "r²SCAN+rVV10 single points in our DFT code, with a search for lower electronic states and Bader charges (93 atoms): 1,327 s on 8 vCPUs (AMD EPYC 9755).", "the phases, bands and saddle relaxed again in r²SCAN, in our DFT code, with steps from PET-MAD (93 atoms): 197 s on 8 vCPUs (AMD EPYC 9755).", "tighter r²SCAN relaxations of the phases in our DFT code (93 atoms): 384 s on 8 vCPUs (AMD EPYC 9755).", "r²SCAN single points in our DFT code, with a search for lower electronic states (93 atoms): 371 s on 8 vCPUs (AMD EPYC 9755).", "the phases, bands and saddle relaxed again in PBEsol, in our DFT code, with steps from PET-MAD (93 atoms): 171 s on 8 vCPUs (AMD EPYC 9755).", "tighter PBEsol relaxations of the phases in our DFT code (93 atoms): 313 s on 8 vCPUs (AMD EPYC 9755).", "PBEsol single points in our DFT code, with a search for lower electronic states (93 atoms): 85 s on 8 vCPUs (AMD EPYC 9755).", "the phases, bands and saddle relaxed again in LDA, in our DFT code, with steps from PET-MAD (93 atoms): 486 s on 8 vCPUs (AMD EPYC 9755).", "tighter LDA relaxations of the phases in our DFT code (93 atoms): 126 s on 8 vCPUs (AMD EPYC 9755).", "LDA single points in our DFT code, with a search for lower electronic states (93 atoms): 71 s on 8 vCPUs (AMD EPYC 9755).", "HSE06 single points in our DFT code, with a search for lower electronic states (93 atoms): 44 s on one H100.", "one phase's search with PET-MAD, and its r²SCAN+rVV10 relaxations in our DFT code, 8 runs (93 atoms): 887 to 3,087 s each on 8 vCPUs (AMD EPYC 9755).", "r²SCAN+rVV10 single points in our DFT code, with a search for lower electronic states, 2 runs (93 atoms): 218 to 279 s each on 8 vCPUs (AMD EPYC 9755)."]}